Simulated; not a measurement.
{"formula": "P", "space_group": "R-3m", "property": "Seebeck coefficient against doping and temperature", "of": {"carriers": "electrons"}, "method": {"name": "Boltzmann equation at a constant relaxation time, on HSE06's bands with spin–orbit coupling, as our own script fitted them to its levels and r²SCAN's", "program": "The DFT code and BoltzTraP2 26.3.1", "known_error": "In our tests on five undoped semimetals at 300 K, it had the wrong sign in two, and missed the measured coefficients by 8 to 79 μV/K, while it gave another, Fe₂VAl, a false gap of about 1 eV. In later tests with the DFT code on ScAs and WSi₂, whose bands overlap by over 1 eV, it had the right signs, and missed their small coefficients by up to 7 μV/K. Our only test on a doped crystal whose bands overlap by over 0.1 eV in r²SCAN was Cu₃SbSe₄, which is really a semiconductor, and there it missed measured coefficients by up to 370 μV/K."}, "notes": ["Each mass is that of one parabolic band with as many electrons and the same conductivity or Seebeck coefficient. Those are of the electrons alone, and count the undoped crystal's own among them.", "The values without an axis are for grains of all orientations side by side.", "While one sign of carrier conducts, the coefficient depends on how the relaxation time changes with energy, and not on its length. The second set of values has scattering in proportion to the density of states, which in doped crystals missed measurements by more, nearly always falling short, and sometimes had the wrong sign. Among undoped semimetals it had the measured sign in CoSi, NbP, NbAs, TaAs and ScAs, but on r²SCAN's bands not in Fe₂VAl.", "Doping only moves the Fermi level in the static crystal's bands, which is crude at 10²¹ per cm³. Phonon drag and polarons are left out, and whether the crystal can be so doped or so heated isn't calculated."], "caution": "Some of these results are doubtful; see the notes after them.", "structure": {"cell": {"a": 3.461, "c": 9.131}, "sites": [["P", "6c", 0, 0, 0.2292]], "relaxed_in": "r²SCAN+rVV10", "starting_structure": "a calculated one from the Materials Project"}, "values": {"seebeck_coefficient_microvolt_per_K": null}, "ground_state": {"method": "r²SCAN+rVV10", "program": "dft", "energy_above_hull_meV_per_atom": 59, "magnetic_order": "none"}, "notes_on_the_results": {"notes": ["The fit to HSE06's levels misses by more than our check allows. The interpolation misses further points by about 23 meV, which is more than our check allows. So the figures are only a guide, and aren't counted as this crystal's values.", "The bands are r²SCAN's, corrected by a fit to HSE06's own levels at 120 k-points. Near the edges the fit misses a point that is left out of it by about 72 meV, on average.", "The bands have an overlap of 0.98 eV, against an overlap of 1.15 eV in r²SCAN with spin–orbit coupling. A narrow gap or an overlap can change much with the method, and these results with it.", "Within 0.3 eV of their bottom, the conduction bands have minima at the zone-boundary point k = (0, 0, 1.5) (one valley). Here k is in the reciprocal axes of the conventional cell. Near the valence band's top the fit misses one of HSE06's own levels by 94 meV. Near the conduction band's bottom the fit misses one of HSE06's own levels by 26 meV, so a valley there may be only the fit's, and the electrons' masses and coefficients may be well off. Valleys with a barrier of under 15 meV between them count as one.", "BoltzTraP2 interpolated the bands from 671 k-points that symmetry leaves distinct, and misses further points in and around the overlap by about 23 meV.", "If the real crystal has a gap, even HSE06 may leave it too narrow or closed, since the structure was relaxed without one, which can move the bonds that set it.", "The undoped crystal's own electrons and holes change the coefficient by 10 μV/K or more up to 10²¹ per cm³ at 300 K, up to 10²¹ at 600 K and up to 10²¹ at 900 K, and the second set's often at heavier doping and lower temperature too. Those values hang on the overlap, and on giving electrons and holes the same relaxation time.", "The undoped values hang on the overlap, and the coefficient above all on the assumption that electrons and holes have the same relaxation time. At 300, 600 and 900 K the two sets disagree even in its sign, so the bands alone don't settle it.", "The highest power factor is sought among the dopings of 10¹⁷ to 10²¹ per cm³ that give the coefficient the carriers' own sign, and leave the Fermi level within 0.5 eV of the overlap. At 300, 600 and 900 K it is still rising at one of those limits. At 300, 600 and 900 K its coefficient is under 100 μV/K in size, so the carriers' own conduction of heat would leave a poor thermoelectric.", "The remaining notes are on the crystal's structure and ground state.", "The crystal lies 59 meV per atom above another structure of this formula, in space group P2/c."]}, "run_times": {"this_property": ["r²SCAN single point, 2 runs (2 atoms): 4 s (320 k-points) and 8 s (19×19×19 k-mesh) on 4 vCPUs (AMD EPYC).", "r²SCAN single point with band energies (2 atoms, 11×11×11 k-mesh, bands at 686 k-points): 4 s on 4 vCPUs (AMD EPYC).", "r²SCAN+SOC single point with band energies, 6 runs (2 atoms, 12×12×12 k-mesh): from 5 s (bands at 32 k-points) to 8 s (bands at 62 k-points) on 4 vCPUs (AMD EPYC), summing to 44 s.", "Gaussian-process model of a hybrid's correction to the bands, 5 runs: 1 s each on 4 vCPUs (Intel Xeon), summing to 5 s.", "HSE06+SOC single point with band energies, 4 runs (2 atoms, 6×6×6 k-mesh, light settings): from 48 s (bands at 20 k-points) to 82 s (bands at 28 k-points) on 16 vCPUs (AMD EPYC), summing to 4.1 min.", "BoltzTraP2, band interpolation and Boltzmann transport (2 atoms, 4 bands, 671 irreducible k-points): 16 s on 4 vCPUs (Intel Xeon).", "BoltzTraP2, band interpolation and search for valleys (2 atoms, 4 bands, 671 irreducible k-points): 11 s on 4 vCPUs (Intel Xeon).", "Together these used 71 vCPU-minutes."]}}